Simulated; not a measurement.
{"formula": "AuCH5SBr3", "space_group": "P1", "property": "electric field gradients and quadrupole couplings", "method": {"name": "r²SCAN+rVV10", "program": "dft", "known_error": "These runs use's own PAW data, which differ from the ground state's."}, "notes": ["The gradients are for atoms at rest. Vzz is the tensor's principal value of largest size. A coupling is the size of eQVzz/h, for the isotope's tabulated quadrupole moment Q (Stone, IAEA, INDC(NDS)-0833, 2021). A site's number counts its element's sites in the structure's order.", "Spin–orbit coupling is left out, which can move the gradients at and beside Au. In our tests it moved some heavy elements' by next to nothing, and Bi's in Bi₂Se₃ by over half.", "Our tests had no ²H. Where water or a CH₃, NH₃ or NH₄ group turns, a measured coupling is an average, and can be far smaller."], "caution": "The crystal's structure or ground state is in some doubt; see the notes after the results.", "values": {"sites": {"Au1": {"Vzz_1e21_V_per_m2": -20.8, "asymmetry": 0.08, "Vzz_axis": "towards a neighbouring Br", "isotope": "197Au", "quadrupole_coupling_size_MHz": 275, "highest_NQR_line_MHz": 138}, "Au2": {"Vzz_1e21_V_per_m2": -20.6, "asymmetry": 0.15, "Vzz_axis": "towards a neighbouring Br", "isotope": "197Au", "quadrupole_coupling_size_MHz": 273, "highest_NQR_line_MHz": 137}, "C1": {"Vzz_1e21_V_per_m2": 4.07, "asymmetry": 0.01}, "C2": {"Vzz_1e21_V_per_m2": 4.0, "asymmetry": 0.07}, "H1": {"Vzz_1e21_V_per_m2": 2.61, "asymmetry": 0.06, "isotope": "2H", "quadrupole_coupling_size_MHz": 0.18, "highest_NQR_line_MHz": 0.138}, "H2": {"Vzz_1e21_V_per_m2": 2.63, "asymmetry": 0.05, "isotope": "2H", "quadrupole_coupling_size_MHz": 0.182, "highest_NQR_line_MHz": 0.139}, "H3": {"Vzz_1e21_V_per_m2": 1.65, "asymmetry": 0.04, "isotope": "2H", "quadrupole_coupling_size_MHz": 0.114, "highest_NQR_line_MHz": 0.087}, "H4": {"Vzz_1e21_V_per_m2": 2.63, "asymmetry": 0.05, "isotope": "2H", "quadrupole_coupling_size_MHz": 0.182, "highest_NQR_line_MHz": 0.139}, "H5": {"Vzz_1e21_V_per_m2": 1.73, "asymmetry": 0.07, "isotope": "2H", "quadrupole_coupling_size_MHz": 0.12, "highest_NQR_line_MHz": 0.092}, "H6": {"Vzz_1e21_V_per_m2": 2.65, "asymmetry": 0.05, "isotope": "2H", "quadrupole_coupling_size_MHz": 0.183, "highest_NQR_line_MHz": 0.14}, "H7": {"Vzz_1e21_V_per_m2": 2.68, "asymmetry": 0.05, "isotope": "2H", "quadrupole_coupling_size_MHz": 0.185, "highest_NQR_line_MHz": 0.141}, "H8": {"Vzz_1e21_V_per_m2": 1.71, "asymmetry": 0.08, "isotope": "2H", "quadrupole_coupling_size_MHz": 0.118, "highest_NQR_line_MHz": 0.091}, "H9": {"Vzz_1e21_V_per_m2": 2.68, "asymmetry": 0.06, "isotope": "2H", "quadrupole_coupling_size_MHz": 0.185, "highest_NQR_line_MHz": 0.142}, "H10": {"Vzz_1e21_V_per_m2": 1.37, "asymmetry": 0.08, "isotope": "2H", "quadrupole_coupling_size_MHz": 0.095, "highest_NQR_line_MHz": 0.073}, "S1": {"Vzz_1e21_V_per_m2": -15.6, "asymmetry": 0.09, "isotope": "33S", "quadrupole_coupling_size_MHz": 26.1, "highest_NQR_line_MHz": 13.1}, "S2": {"Vzz_1e21_V_per_m2": -15.2, "asymmetry": 0.19, "isotope": "33S", "quadrupole_coupling_size_MHz": 25.5, "highest_NQR_line_MHz": 12.8}, "Br1": {"Vzz_1e21_V_per_m2": 46.5, "asymmetry": 0.12, "isotope": "79Br", "quadrupole_coupling_size_MHz": 347, "highest_NQR_line_MHz": 174}, "Br2": {"Vzz_1e21_V_per_m2": 44.4, "asymmetry": 0.04, "isotope": "79Br", "quadrupole_coupling_size_MHz": 332, "highest_NQR_line_MHz": 166}, "Br3": {"Vzz_1e21_V_per_m2": 64.5, "asymmetry": 0.15, "isotope": "79Br", "quadrupole_coupling_size_MHz": 481, "highest_NQR_line_MHz": 241}, "Br4": {"Vzz_1e21_V_per_m2": 63.0, "asymmetry": 0.15, "isotope": "79Br", "quadrupole_coupling_size_MHz": 470, "highest_NQR_line_MHz": 236}, "Br5": {"Vzz_1e21_V_per_m2": 46.0, "asymmetry": 0.15, "isotope": "79Br", "quadrupole_coupling_size_MHz": 343, "highest_NQR_line_MHz": 172}, "Br6": {"Vzz_1e21_V_per_m2": 42.5, "asymmetry": 0.41, "isotope": "79Br", "quadrupole_coupling_size_MHz": 318, "highest_NQR_line_MHz": 163}}}, "structure": {"cell": {"a": 5.328, "b": 8.065, "c": 8.595, "alpha": 87.66, "beta": 95.49, "gamma": 96.76}, "sites": [["Au", "1a", 0, 0, 0], ["Au", "1a", -0.0099, 0.512, 0.5033], ["C", "1a", 0.3631, 0.0668, 0.4696], ["C", "1a", 0.5877, 0.5203, 0.9227], ["H", "1a", 0.214, -0.0239, 0.4181], ["H", "1a", 0.3072, 0.1225, 0.5721], ["H", "1a", 0.2198, 0.5713, 0.0529], ["H", "1a", 0.4864, 0.4638, 0.8187], ["H", "1a", 0.5279, 0.8535, 0.6369], ["H", "1a", 0.4221, 0.1611, 0.3825], ["H", "1a", 0.6197, 0.6555, 0.9104], ["H", "1a", 0.5309, 0.5588, 0.1929], ["H", "1a", 0.7637, 0.4654, 0.9516], ["H", "1a", 0.7703, 0.0643, 0.6263], ["S", "1a", 0.3963, 0.4613, 0.0812], ["S", "1a", 0.6322, 0.9534, 0.5231], ["Br", "1a", -0.0146, 0.7685, 0.1941], ["Br", "1a", 0.0717, 0.7224, 0.7077], ["Br", "1a", 0.5001, 0.999, 0.9995], ["Br", "1a", 0.4901, 0.514, 0.5004], ["Br", "1a", 0.9102, 0.3, 0.3009], ["Br", "1a", 1.0115, 0.2296, 0.8023]], "relaxed_in": "r²SCAN+rVV10", "starting_structure": "a calculated one from the Alexandria database"}, "ground_state": {"method": "r²SCAN+rVV10", "program": "dft", "energy_above_hull_meV_per_atom": 0, "magnetic_order": "none"}, "notes_on_the_results": {"notes": ["By Löwdin's projections in the DFT code, Au1's d orbitals hold 9.54 electrons, and dxy + dx²−y² − (dxz + dyz)/2 − dz² is +0.21, with z along the axis of Vzz; Au2's d orbitals hold 9.53 electrons, and dxy + dx²−y² − (dxz + dyz)/2 − dz² is +0.21, with z along the axis of Vzz. These counts move charge from anions to cations, so they compare only between sites with like neighbours, and to about 0.03 electron. A positive imbalance makes Vzz more positive, but uneven p orbitals, which aren't counted, often outweigh it.", "The gradient at Au1 and Au2 is less sure than the known error says. Those of linear gold(I) were 11 to 38% too small, and those of square-planar gold(III) up to 1.9 mm/s off, most of all where the measured one is near zero.", "At C1, C2, H1, H2, H3, H4, H5, H6, H7, H8, H9, H10, S1, S2, Br1, Br2, Br3, Br4, Br5 and Br6, a coarser mesh of k-points may change the gradient by up to a quarter, or by 0.04 × 10²¹ V/m² where it is small.", "The remaining notes are on the crystal's structure and ground state.", "The crystal's relaxation moved far from the starting structure.", "The ground state's Fermi level lies about 1.2 eV below a gap of about 1.1 eV, with 2 holes between them for every 22 atoms."]}, "run_times": {"this_property": ["r²SCAN+rVV10 single point with electric field gradients (22 atoms, 576 k-points): 92 s on 16 vCPUs (Intel Xeon).", "r²SCAN+rVV10 single point with electric field gradients on a coarser k-mesh as a check (22 atoms, 280 k-points): 2.5 min on 4 vCPUs (Intel Xeon).", "r²SCAN+rVV10 single point (22 atoms, 252 k-points): 46 s on 16 vCPUs (Intel Xeon).", "Together these used 47 vCPU-minutes."]}}